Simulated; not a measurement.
{"formula": "CsNiIrBr6", "space_group": "P312", "property": "effective masses", "method": {"name": "r²SCAN+U+rVV10 without spin–orbit coupling or phonons, as the bare bands' conductivity masses, averaged over each edge's carriers at 300 K", "program": "The DFT code and BoltzTraP2 26.3.1"}, "notes": ["A carrier's mass is the harmonic mean over directions.", "The distance to the next band is the least at one k-point, among the states within 0.1 eV of the edge.", "A density-of-states mass is that of one band with both spins which would hold as many carriers.", "Spin–orbit coupling on its heavy atoms can change the masses markedly.", "The moments are held in their order, which a real crystal may have lost at 300 K. Another order, even of nearly the same energy, can halve or double a heavy mass.", "These masses can depend strongly on the U, and with the same U two codes differed by a quarter in one of our tests. Real carriers in such a crystal may hop as small polarons, which are left out.", "The remaining notes are on the crystal's structure and ground state.", "In our tests on five chlorides and bromides, the gap in r²SCAN with a U was up to 1.5 eV too narrow.", "With spin–orbit coupling a gap in r²SCAN+U+rVV10 is usually too narrow, so it needn't be nearer the real one than the gap without.", "r²SCAN+U+rVV10 can choose the wrong magnetic order, or give one to a crystal that really has none."], "caution": "Some of these results are doubtful; see the notes after them.", "values": {"electron_mass_mₑ": 20, "electron_masses_by_direction_mₑ": {"in the ab plane": 30, "along c": 12}, "electron_density_of_states_mass_mₑ": 10, "effective_density_of_conduction_states_at_300_K_per_cm3": 8.3e+20, "conduction_bottom_at": "L", "distance_to_the_next_conduction_band_of_its_spin_eV": 0.0, "distance_to_the_conduction_bottom_of_the_other_spin_eV": 0.23, "hole_mass_mₑ": 7.9, "hole_masses_by_direction_mₑ": {"in the ab plane": 7.0, "along c": 10}, "hole_density_of_states_mass_mₑ": 9.4, "effective_density_of_valence_states_at_300_K_per_cm3": 7.3e+20, "valence_top_at": "M", "distance_to_the_next_valence_band_of_its_spin_eV": 0.01, "distance_to_the_valence_top_of_the_other_spin_eV": 0.01}, "structure": {"cell": {"a": 6.481, "c": 8.209}, "sites": [["Cs", "1a", 0, 0, 0], ["Ni", "1d", "1/3", "2/3", 0.5], ["Ir", "1f", "2/3", "1/3", 0.5], ["Br", "6l", 0.3622, 0.0071, 0.3271]], "relaxed_in": "r²SCAN+U+rVV10 (U = 2.4 eV on Ni)", "starting_structure": "a calculated one from the Alexandria database"}, "ground_state": {"method": "r²SCAN+U+rVV10", "program": "dft", "energy_above_hull_meV_per_atom": 63, "magnetic_order": "ferromagnetic", "kind_of_order_is_decided_in_this_method": false}, "notes_on_the_results": {"notes": ["The remaining notes are on the crystal's structure and ground state.", "The magnetic order is undecided, since the lowest states are too close to rank with confidence."], "on_the_method": {"known_error": "We have no test on magnets or on bands as narrow as its electrons' and holes', whose masses depend strongly on the functional and the U, and whose real carriers often hop as small polarons."}}, "run_times": {"this_property": ["r²SCAN+U+rVV10 single point with band energies, 5 runs (9 atoms, 150 k-points, spin-polarised): from 22 s (bands at 32 k-points) to 97 s (bands at 320 k-points) on 16 vCPUs (Intel Xeon), summing to 4.1 min.", "BoltzTraP2, band interpolation and Boltzmann transport (9 atoms, 12 bands, 328 irreducible k-points): 6 s on 4 vCPUs (AMD EPYC).", "Together these used 66 vCPU-minutes."]}}